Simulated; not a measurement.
{"title": "Electromigration: the electrons' wind on dissolved Ni as it jumps into a vacancy of Al", "method": "Plane-wave PAW DFT, at 570 eV with a Fermi–Dirac smearing of 0.1 eV and no spin–orbit coupling, in a cell of 64 sites at the cold lattice. r²SCAN relaxed this named jump's ends, from shaken starts, and its path, by a nudged elastic band of five images, and searched its start and top for lower electronic states. Other routes through the crystal weren't searched here. On a spline through that band, and with no further relaxation, 13 images (half of them by symmetry) gave self-consistent Hamiltonians on 5×5×5 k-points, which the program projected on s, p and d orbitals on 2×2×2. The highest energy is that of a parabola through the top three. The wind is from our own script, and not from that program. It sets each Hamiltonian into the infinite crystal, solves for the scattered waves at the Fermi level (broadened by 0.06 eV) to all orders, fills them as a current would with one relaxation time for all, and sums their work on the atom and its yielding neighbours. Between images it interpolates the Hamiltonians by a cubic, and takes more points of that wherever the force peaks. PBEsol, RPBE and LAK take the same path, scaled to each one's own volume of the crystal, and start from the same spin state. This is a jump in the bulk, whereas atoms in a thin line mostly move along its boundaries and faces. LAK's energies aren't given.", "our tests": "From cells of 64 sites to ones of 108 or 125, r²SCAN's K changed by 1 to 11% for the own atoms of Al, Cu and Mo, by 9 µΩ·cm (over half of a value near zero) for Rh's, and by 40% for Ni in NiAl. From about 100 sites to twice as many, it changed by 7% for that jump and by 4% for one of Al in CuAl2. Twice as many images changed it by 2% or less for Mn in Cu and Nb in Al3Nb, by 3 and 12 µΩ·cm (17% and nearly all, of values near zero) for Ir in IrAl and Rh in RhSi, and by 6 to 48% for Co in Cu, Rh, Ir, W and Co2Si, whose electronic state seems to switch on the way. A band of 11 images changed it by at most 5% in five crooked jumps, and twice the broadening raised Mo's by 11%. On unrelaxed jumps in PBEsol, a rough second route through the program's own linear response gave the force at the top within about 15% in Cu and Al and 35% in Mo. The single relaxation time is untested, and matters most where electrons and holes nearly cancel.", "lab check": "This method missed its lab check. Against 14 firmly measured effective charges times resistivities, nearly all in noble or simple metals, the main method had the wrong sign in 1 (sodium, whose cold cell distorted), and erred by a factor of 1.7 on average, with a wrong sign counted as tenfold. Against 14 less certain ones it had the wrong sign in 4, and the factor was 3.3. In transition metals its sign was wrong in 3 of 4. Most measurements include the direct force, and laboratories differ severalfold. We found none for Ru, Mo, Rh, Ir, W or a compound.", "host": {"formula": "Al", "structure": "fcc", "space group": "Fm-3m (225)", "a, b and c in r²SCAN, Å": [3.995, 3.995, 3.995]}, "jump": {"sites": "from the Al site to another", "length, Å": 2.83, "in units of a, b and c": [0.0, 0.5, 0.5], "its path, in r²SCAN": "The path bends 0.7 Å off the straight line."}, "result": {"about": "K is the current's work over the whole jump, divided by the jump's length, the charge e and the current density. It's negative where the atom is pushed along the electrons' flow, towards the anode, and K over the metal's resistivity is the wind's part of this jump's effective charge Z*. The field's direct force isn't in it. An element's measured Z* combines all the jumps that carry it through the crystal, and a solute's also has the flow of vacancies around it.", "the wind's coefficient K, in µΩ·cm, for a current along the jump": {"r²SCAN": -264, "PBEsol": -268, "RPBE": -269, "LAK": -269}, "K with the Fermi level 0.05 eV lower and higher, in r²SCAN": [-271, -261], "direction": "As calculated, with the current along the jump, the wind pushes it along the electrons' flow in each method, and their range is 2% of their mean.", "the size of its mean force at 10 MA/cm², in r²SCAN, eV/µm": 0.26, "the highest energy over the start, with no current, eV": {"r²SCAN": 0.93, "PBEsol": 0.8, "RPBE": 0.74}, "rates": {"about": "The common logarithm of (kT/h) exp(−E/kT), per second, for this jump once the vacancy is there, with the highest energy as E. The prefactor is assumed, so it may be a power of ten or two off. In our tests, larger cells changed such barriers by up to 7%, or by up to about 2.5 powers of ten at 105 °C.", "105 °C": {"r²SCAN": 0.5, "PBEsol": 2.2, "RPBE": 3.0}, "400 °C": {"r²SCAN": 6.2, "PBEsol": 7.2, "RPBE": 7.6}}}, "along the path, in r²SCAN": {"the atom's progress along the jump at each image, Å": [-0.17, 0.03, 0.25, 0.52, 0.81, 1.11, 1.41, 1.71, 2.01, 2.3, 2.57, 2.79, 2.99], "energy at each image, eV": [0.0, 0.08, 0.28, 0.53, 0.74, 0.88, 0.93, 0.88, 0.74, 0.53, 0.28, 0.08, 0.0], "K in each stretch between images, µΩ·cm": [-245, -230, -209, -218, -245, -271, -270, -245, -216, -209, -227, -243], "its nearest atoms in r²SCAN, Å": {"at the start": ["1 Al at 2.63", "4 Al at 2.68", "1 Al at 2.75", "3 Al at 2.76", "1 Al at 2.77", "1 Al at 2.78"], "at the top": ["2 Al at 2.32", "2 Al at 2.47", "2 Al at 2.55"]}, "the whole defect's resistivity, µΩ·cm per at.%": {"by our script, with Ziman's formula, along the jump": {"at the start": 3.88, "at the middle image": 4.24}, "at the start, as a mean over directions": {"by that formula": 4.18, "by the program's own solver, in r²SCAN": 3.67}}}, "series": ["The electrons' wind on dissolved Ni in conductors for wiring", "The electrons' wind on atoms that jump 2.83 Å into a vacancy of Al"], "structures, in r²SCAN": {"crystal": {"primitive vectors, Å": [[0.0, 1.9977, 1.9977], [1.9977, 0.0, 1.9977], [1.9977, 1.9977, 0.0]], "atoms, Å": ["Al 0 0 0"], "supercell, in primitive vectors": [[4, 0, 0], [0, 4, 0], [0, 0, 4]]}, "the jump's two sites, Å": [[0.0, 0.0, 0.0], [0.0, 1.9977, 1.9977]], "the atom and its nearest at the start, from its first site": ["Ni -0.002 -0.115 -0.122", "Al 0.001 -1.976 -1.976", "Al -1.947 -0.008 -1.956", "Al 1.944 -0.003 -1.955", "Al -1.944 -1.954 -0.003", "Al 1.944 -1.953 -0.007", "Al -1.833 1.932 0.049", "Al 1.837 1.94 0.042", "Al 1.836 0.046 1.936", "Al -1.836 0.043 1.94", "Al 0.001 1.947 -1.978", "Al -0.001 -1.978 1.947", "Al 0 -0.003 -4.019", "Al -0.001 -4.016 -0.002", "Al -3.974 0.003 0.007", "Al 3.978 0.006 0.004", "Al 0.002 4 0.019", "Al 0 0.02 4.001"], "the atom and its nearest at the top, from its first site": ["Ni 0 0.529 1.472", "Al 2.162 -0.058 2.058", "Al -2.162 -0.064 2.06", "Al -0.005 -1.901 1.928", "Al -0.002 0.067 3.901", "Al -1.749 1.841 0.157", "Al 1.748 1.847 0.156", "Al -2 2.013 3.972", "Al 1.998 -1.976 -0.019", "Al -2.008 -1.98 -0.015", "Al 2.008 2.018 3.98", "Al 0.003 3.995 0.027", "Al 0.001 1.973 -1.998", "Al -1.955 3.957 2.005", "Al 1.956 3.959 2.003", "Al 1.954 -0.003 -1.959", "Al -1.96 -0.01 -1.963", "Al -2.005 -2.028 4.019", "Al 2.005 -2.024 4.027", "Al 0 3.975 3.989", "Al 0.001 -1.992 -1.975"]}, "run_times": ["r²SCAN relaxation of the perfect crystal (1 atoms): 3 s on 8 vCPUs (AMD EPYC).", "r²SCAN relaxations and nudged elastic band in the DFT code (63 atoms): 1,115 s on 16 vCPUs (Intel Xeon).", "r²SCAN single points along a jump, with their models in local orbitals, in the DFT code (63 atoms): 1,005 s on 16 vCPUs (Intel Xeon).", "PBEsol stresses of the perfect crystal, for its volume, in the DFT code (1 atoms): 5 s on 8 vCPUs (AMD EPYC).", "PBEsol single points along a jump, with their models in local orbitals, in the DFT code (63 atoms): 2,360 s on 16 vCPUs (Intel Xeon).", "RPBE stresses of the perfect crystal, for its volume, in the DFT code (1 atoms): 6 s on 8 vCPUs (AMD EPYC).", "RPBE single points along a jump, with their models in local orbitals, in the DFT code (63 atoms): 1,200 s on 16 vCPUs (AMD EPYC 9755).", "LAK stresses of the perfect crystal, for its volume, in the DFT code (1 atoms): 6 s on 8 vCPUs (AMD EPYC).", "LAK single points along a jump, with their models in local orbitals, in the DFT code (63 atoms): 865 s on 16 vCPUs (Intel Xeon).", "r²SCAN residual resistivity in the DFT code (63 atoms): 74 s on 16 vCPUs (Intel Xeon)."]}